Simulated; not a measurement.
{"subject": "Diffusion of one W adatom on two layers of pseudomorphic Rh on Cu(111)", "series": ["Adatoms on two layers of pseudomorphic Rh on Cu(111), in which the adatom changes", "W adatoms on Cu(111), with a pseudomorphic cap beneath them, in which the cap changes"], "method": {"r²SCAN+rVV10": "Plane-wave PAW in the DFT code, with a cutoff of 450 eV (the middle of a smooth one), 3 × 3 k-points centred on Γ, Gaussian smearing of 0.15 eV extrapolated to zero, and a dipole correction. Spin is collinear, with a free moment. Each site and saddle is converged to 0.03 eV/Å on DFT's own forces, and each saddle's DFT curvature along its path is negative or nearly zero, unless a doubt says otherwise. Forces had an SCF tolerance of 1e-6 eV an atom, which is looser than the default. Each energy had the default, and the program's search for lower electronic states. In a magnetic slab that search keeps the order of the slab's moments.", "PBEsol": "Converged in the same way at its own lattice constant (+0.1%), with a cutoff of 420 eV. Its points began at r²SCAN+rVV10's, and it had no search of its own for other sites or paths.", "RPBE": "Converged in the same way at its own lattice constant (+3.2%), with a cutoff of 420 eV. Its points began at r²SCAN+rVV10's, and it had no search of its own for other sites or paths.", "search": "The learned potential PET-MAD-S v1.6.0, corrected to this case's 537 r²SCAN+rVV10 points, proposed the structures. From 10 unlike places it found 38 sites and traced 74 paths between sites, and 4 exchanges with one surface atom, of which DFT followed the lowest if it came within about 0.6 eV of the hops. Every energy here is DFT's, but which sites a saddle joins, and the stability of each point in other directions, rest on that corrected potential.", "left_out": "The energies have no zero-point or thermal part, and no spin–orbit coupling. The cell is neutral, and the surface has no defects but those named."}, "known_errors": ["No measurement on a strained, capped, alloyed or partly covered metal was compared. Against 87 measured barriers on flat faces, mostly of metals, r²SCAN+rVV10's median error is 26% (0.08 eV), more often too high than too low, which misses our mark of 20%. Between cases that share an adatom or a substrate and differ by over 0.1 eV, it has the right order in 169 of 186 pairs, with a mean error of 47% of the mean difference. The measurements have errors too, and those of different laboratories sometimes differ severalfold. On the 67 that all three have, the median errors are 25% in r²SCAN+rVV10, 26% in PBEsol and 19% in RPBE.", "Against 26 measured adsorption energies of metal atoms, nearly all on metals, r²SCAN+rVV10's median error is 26% (0.53 eV; always guessing the measured median gives 15%), and it binds too strongly in 21. That misses our mark of 10%.", "A harder search from other starts, begun on another potential, was made for 24 random cases of this sort. It changed none of 31 barriers by over 0.03 eV, and 2 more had a value in only one of the searches. Rearranged structures are only met by chance, and it met one over 0.1 eV below the usual search's lowest in 1 of those cases. In one its lowest site was 1.6 eV (20%) higher.", "In 15 random cases on flat metals, two more layers with a finer k-mesh and more vacuum changed barriers by a mean of 0.01 eV (2% of their mean size) and at most 0.03 eV, and adsorption energies by a mean of 0.04 eV (1% or less of their mean size) and at most 0.14 eV. In 1 case the larger cell gave no barrier. In one more the two cells' lowest sites were unlike structures, 2.8 eV apart.", "In 11 random cases on flat metals, a wider cell changed barriers by a mean of 0.01 eV (3% of their mean size) and at most 0.07 eV, and adsorption energies by a mean of 0.04 eV (1% of their mean size) and at most 0.11 eV. In one more the two cells' lowest sites were unlike structures, 1.1 eV apart."], "meanings": "An adsorption energy is from the clean slab and the free atom, and is negative where the atom binds. A barrier for hopping is the highest saddle on the lowest route that was found from the adatom's lowest site to a copy of it, less that site's energy. A structure counts as rearranged, and not as a site, if an atom of the slab has left its place, or if the adatom lies over 2 Å below where it would touch the slab from above (by covalent radii).", "doubts": ["Some of these results are doubtful; see the notes after them."], "energies_eV": {"barrier for hopping, in any other direction": {"r²SCAN+rVV10": 0.639, "PBEsol": 0.845}, "adsorption energy": {"r²SCAN+rVV10": -7.202, "PBEsol": -8.05, "RPBE": -5.5}, "adsorption energy in the rearranged structure": {"r²SCAN+rVV10": -8.922}}, "not_found": ["PBEsol lacks a value where it didn't converge on such a point near the leading method's.", "RPBE lacks a value where it didn't converge on such a point near the leading method's.", "The barrier for hopping in the easiest direction isn't given in r²SCAN+rVV10, as r²SCAN+rVV10's lowest route runs below the site from which it starts, by 0.14 eV on the corrected potential, so the atom may be trapped on the way. That route's top lies 0.38 eV above the site.", "r²SCAN+rVV10 has no barrier for exchange with a surface atom, as it didn't converge on a saddle at the top of the path."], "agreement_between_methods": ["The adsorption energy spans 2.550 eV among these 3 methods, or 37% of their mean size.", "They agree on the sign of each energy that more than one of them gives."], "routes_in_r²SCAN+rVV10": {"barrier for hopping, in any other direction": "On the corrected potential the route has 5 moves, of 2.5, 1.3, 0.7, 0.3 and 0.9 Å, and advances by (-2.5, -4.4) Å."}, "sites_and_saddles_in_r²SCAN+rVV10": {"lowest site": {"nearest_neighbours_A": "3 Rh at 2.41, 3 Rh at 2.73", "height_over_the_clean_slab's_outermost_atom_A": 1.43, "most_displaced_atom_of_the_slab": "Rh, by 1.25 Å, with its neighbours 2 Rh at 2.60, 2 Rh at 2.64, 2 Rh at 2.66, 2 Rh at 2.69, 1 Rh at 2.72, 1 Cu at 2.76, 2 Rh at 2.92 Å", "adatom's_Bader_charge_e": 0.79, "adatom's_Hirshfeld_moment_muB": -0.09, "cell's_moment_muB": 5.58, "atoms_around_the_adatom_A": "W 0.00 0.00 0.00; Rh 1.29 0.75 -1.89; Rh 0.00 -1.49 -1.89; Rh -1.29 0.75 -1.89; Rh 2.29 -1.32 -0.68; Rh -2.29 -1.32 -0.68; Rh 0.00 2.65 -0.68; Rh 0.00 0.00 -4.14"}, "saddle of the hop in the easiest direction, whose barrier isn't given": {"energy_over_the_lowest_site_eV": 0.382, "nearest_neighbours_A": "1 Rh at 2.35, 1 Rh at 2.40, 1 Rh at 2.43, 1 Rh at 2.52, 1 Rh at 2.64", "height_over_the_clean_slab's_outermost_atom_A": 1.47, "most_displaced_atom_of_the_slab": "Rh, by 1.09 Å, with its neighbours 1 Rh at 2.54, 1 Rh at 2.59, 2 Rh at 2.62, 1 Rh at 2.66, 1 Rh at 2.67, 1 Rh at 2.72, 1 Rh at 2.77 Å", "adatom's_Bader_charge_e": 0.84, "adatom's_Hirshfeld_moment_muB": -0.09, "cell's_moment_muB": 5.21, "adatom's_rough_share_of_the_motion_along_the_path": 0.22, "atoms_around_the_adatom_A": "W 0.00 0.00 0.00; Rh -0.15 0.76 -2.22; Rh -1.59 -1.60 -0.82; Rh 2.16 0.58 -0.95; Rh 0.83 -1.55 -1.80; Rh 0.57 2.54 -0.47; Rh -2.81 0.46 -1.74; Rh -1.63 2.77 -1.83; Rh 3.29 -1.66 -0.84"}, "saddle of the hop in another direction": {"energy_over_the_lowest_site_eV": 0.639, "nearest_neighbours_A": "1 Rh at 2.31, 1 Rh at 2.38, 1 Rh at 2.51, 1 Rh at 2.52, 1 Rh at 2.74", "height_over_the_clean_slab's_outermost_atom_A": 1.41, "most_displaced_atom_of_the_slab": "Rh, by 1.64 Å, with its neighbours 1 W at 2.38, 1 Rh at 2.56, 1 Rh at 2.60, 1 Rh at 2.61, 1 Rh at 2.66 Å", "adatom's_Bader_charge_e": 0.89, "adatom's_Hirshfeld_moment_muB": -0.04, "cell's_moment_muB": 3.44, "adatom's_rough_share_of_the_motion_along_the_path": 0.31, "atoms_around_the_adatom_A": "W 0.00 0.00 0.00; Rh -0.23 -0.18 -2.30; Rh 1.21 2.04 -0.17; Rh -2.38 -0.14 -0.79; Rh 2.22 -0.08 -1.19; Rh -1.07 2.06 -1.45; Rh 1.03 -2.29 -1.61; Rh -1.56 -2.38 -1.89"}, "other site 1": {"energy_over_the_lowest_site_eV": 0.0, "nearest_neighbours_A": "2 Rh at 2.40, 1 Rh at 2.41, 1 Rh at 2.71, 2 Rh at 2.74", "height_over_the_clean_slab's_outermost_atom_A": 1.43, "most_displaced_atom_of_the_slab": "Rh, by 1.26 Å, with its neighbours 2 Rh at 2.60, 2 Rh at 2.64, 2 Rh at 2.66, 1 Rh at 2.69, 1 Rh at 2.70, 1 Rh at 2.72, 1 Cu at 2.76, 1 Rh at 2.91, 1 Rh at 2.92 Å", "adatom's_Bader_charge_e": 0.79, "adatom's_Hirshfeld_moment_muB": -0.09, "cell's_moment_muB": 5.6, "atoms_around_the_adatom_A": "W 0.00 0.00 0.00; Rh 0.01 -1.48 -1.89; Rh -1.28 0.75 -1.89; Rh 1.31 0.75 -1.88; Rh -2.28 -1.31 -0.68; Rh 2.30 -1.32 -0.68; Rh 0.01 2.65 -0.68; Rh 0.01 0.01 -4.14"}, "other site 2": {"energy_over_the_lowest_site_eV": 0.422, "nearest_neighbours_A": "1 Rh at 2.36, 1 Rh at 2.43, 1 Rh at 2.45, 1 Rh at 2.46, 1 Rh at 2.67", "height_over_the_clean_slab's_outermost_atom_A": 1.49, "most_displaced_atom_of_the_slab": "Rh, by 1.28 Å, with its neighbours 1 W at 2.43, 1 Rh at 2.59, 1 Rh at 2.61, 1 Rh at 2.62, 1 Rh at 2.65, 1 Rh at 2.72 Å", "adatom's_Bader_charge_e": 0.94, "adatom's_Hirshfeld_moment_muB": -0.02, "cell's_moment_muB": 1.28, "atoms_around_the_adatom_A": "W 0.00 0.00 0.00; Rh -0.24 0.16 -2.34; Rh -1.41 1.84 -0.75; Rh -1.16 -1.92 -0.99; Rh 2.43 0.04 -0.40; Rh 1.15 2.04 -1.27; Rh 1.34 -1.88 -1.79; Rh -2.76 -0.12 -1.93"}, "rearranged structure": {"energy_over_the_lowest_site_eV": -1.72, "place": "beneath the surface", "nearest_neighbours_A": "3 Rh at 2.46, 1 Rh at 2.47, 1 Rh at 2.64, 2 Rh at 2.66, 1 Rh at 2.70, 1 Rh at 2.71, 1 Rh at 2.80, 1 Rh at 2.81", "height_over_the_clean_slab's_outermost_atom_A": -0.73, "most_displaced_atom_of_the_slab": "Rh, by 1.27 Å, with its neighbours 1 W at 2.46, 1 Rh at 2.54, 1 Rh at 2.65, 1 Rh at 2.68, 1 Rh at 2.71, 1 Rh at 2.75 Å", "adatom's_Bader_charge_e": 1.28, "adatom's_Hirshfeld_moment_muB": 0.0, "cell's_moment_muB": 2.68, "atoms_around_the_adatom_A": "W 0.00 0.00 0.00; Rh -0.25 1.41 1.99; Rh 1.10 -0.93 1.99; Rh -1.65 -0.96 1.55; Rh 0.94 0.54 -2.22; Rh 2.15 1.24 0.90; Rh -1.72 0.45 -1.98; Rh -0.47 -1.71 -1.98; Rh -0.49 2.46 -1.01; Rh 1.89 -1.66 -1.00; Rh -2.48 1.25 0.40; Rh -0.16 -2.78 0.40; Rh 2.05 2.65 -1.39; Rh 3.32 0.45 -1.39; Rh 1.01 3.49 0.85; Rh 3.53 -0.88 0.85; Rh -3.03 -1.75 -1.78; Rh -1.55 3.49 1.30; Rh 2.25 -3.10 1.30; Rh -4.00 -0.85 0.45; Rh -2.73 -3.05 0.45; Cu -0.54 -0.31 -4.11"}}, "clean_surface": {"work_function_eV": {"r²SCAN+rVV10": 5.29, "PBEsol": 5.4, "RPBE": 5.06}, "top_layer's_d_band_centre_from_the_Fermi_level_eV": {"r²SCAN+rVV10": {"Rh": -2.21}}, "largest_Hirshfeld_moment_of_an_atom_muB": {"r²SCAN+rVV10": 0.21, "PBEsol": 0.0, "RPBE": 0.0}}, "free_atom": {"moment_muB": {"r²SCAN+rVV10": 6.0, "PBEsol": 6.0, "RPBE": 6.0}, "note": "Each is that method's lowest state, while the real atom has 4 unpaired electrons (by ASE's table)."}, "notes_on_the_results": {"doubts": ["The search in r²SCAN+rVV10 ended with a site or path that DFT hadn't converged and that might change a barrier.", "The search in r²SCAN+rVV10 stopped at its limit of paths or time, with rival routes untraced, so a barrier may be too high.", "r²SCAN+rVV10 converged on a lower minimum than the one given, which the search's last paths don't include, so it may have missed a lower site.", "The search met a structure in which the atom has gone beneath the surface, or displaced or reacted with its atoms, and which is 1.72 eV lower in r²SCAN+rVV10. So any barriers are those of a metastable adatom, and the barrier to that structure, which wasn't calculated, may be lower.", "In r²SCAN+rVV10 a path between sites that is lower than the hop leads down into a rearranged structure, on the corrected potential. It wasn't counted as a hop, so the atom may well sink or react before it hops, and no rates are given.", "At the saddle of the hop in the easiest direction an atom far from the adatom has moved by 0.9 Å, so its energy probably depends on the cell's size.", "At the saddle of the hop in another direction an atom far from the adatom has moved by 0.9 Å, so its energy probably depends on the cell's size.", "At the other site 2 an atom far from the adatom has moved by 0.9 Å, so its energy probably depends on the cell's size.", "For the saddle of the hop in another direction, other site 2 and rearranged structure, the program warned in r²SCAN+rVV10 that it couldn't confirm the electronic state as the lowest.", "The clean slab is magnetic in r²SCAN+rVV10 (up to 0.21 μB on an atom), but not in PBEsol and RPBE. That magnetism may be an error of the functional, which its values then carry."]}, "run_times": ["r²SCAN+rVV10 relaxation of a bulk metal in the DFT code (1 atoms): 8 s on 8 vCPUs (AMD EPYC).", "r²SCAN+rVV10 relaxation of a clean slab (80 atoms): 846 s on 16 vCPUs (AMD EPYC).", "search for sites and paths on the learned potential PET-MAD-S v1.6.0 (81 atoms): 2,679 s on 8 vCPUs (AMD EPYC).", "r²SCAN+rVV10 single points that steer the search in the DFT code, 109 runs (81 atoms): 16 to 47 s each on one H100.", "search for sites and paths on the learned potential PET-MAD-S v1.6.0, corrected to the DFT points so far, 12 runs (81 atoms): 3,201 to 13,135 s each on 16 vCPUs (AMD EPYC, Intel Xeon).", "r²SCAN+rVV10 points that settle a minimum, and its search for lower states, in the DFT code, 12 runs (81 atoms): 57 to 165 s each on one H100.", "r²SCAN+rVV10 points that settle a saddle, and its search for lower states, in the DFT code, 44 runs (81 atoms): 51 to 256 s each on one H100.", "r²SCAN+rVV10 single point of a clean slab, with the search for lower states, in the DFT code (80 atoms): 1,785 s on 16 vCPUs (AMD EPYC).", "r²SCAN+rVV10 states of a free atom in the DFT code (1 atoms): 31 s on 8 vCPUs (AMD EPYC).", "PBEsol relaxation of a bulk metal in the DFT code (1 atoms): 7 s on 8 vCPUs (AMD EPYC).", "PBEsol relaxation of a clean slab, 2 runs (80 atoms): 59 to 263 s each on 16 vCPUs (AMD EPYC).", "PBEsol single point of a clean slab, with the search for lower states, in the DFT code (80 atoms): 543 s on 16 vCPUs (Intel Xeon).", "PBEsol states of a free atom in the DFT code (1 atoms): 13 s on 8 vCPUs (AMD EPYC).", "PBEsol points that settle a minimum, and its search for lower states, in the DFT code, 2 runs (81 atoms): 54 to 64 s each on one H100.", "PBEsol points that settle a saddle, and its search for lower states, in the DFT code, 3 runs (81 atoms): 73 to 97 s each on one H100.", "RPBE relaxation of a bulk metal in the DFT code (1 atoms): 6 s on 8 vCPUs (AMD EPYC).", "RPBE relaxation of a clean slab, 2 runs (80 atoms): 54 to 247 s each on 16 vCPUs (AMD EPYC).", "RPBE single point of a clean slab, with the search for lower states, in the DFT code (80 atoms): 474 s on 16 vCPUs (Intel Xeon).", "RPBE states of a free atom in the DFT code (1 atoms): 13 s on 8 vCPUs (AMD EPYC).", "RPBE points that settle a minimum, and its search for lower states, in the DFT code, 2 runs (81 atoms): 67 to 75 s each on one H100.", "RPBE points that settle a saddle, and its search for lower states, in the DFT code, 3 runs (81 atoms): 65 to 148 s each on one H100.", "r²SCAN+rVV10 relaxation of a clean slab (80 atoms): 11 s on one H100.", "r²SCAN+rVV10 single point of a clean slab, with the search for lower states, in the DFT code (80 atoms): 46 s on one H100.", "PBEsol relaxation of a clean slab (80 atoms): 11 s on one H100.", "PBEsol single point of a clean slab, with the search for lower states, in the DFT code (80 atoms): 22 s on one H100.", "RPBE relaxation of a clean slab (80 atoms): 16 s on one H100.", "RPBE single point of a clean slab, with the search for lower states, in the DFT code (80 atoms): 30 s on one H100."]}